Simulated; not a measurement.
{"formula": "Li4TbDy3Te8", "space_group": "R-3m", "property": "band gap", "method": {"name": "HSE06, without phonons or spin–orbit coupling, but for the values that name the coupling", "program": "our DFT code", "known_error": "In our tests on six semiconductors with 4f electrons in the core, HSE06's gap was narrower than the measured one, mostly an edge of absorption, by 0.35 eV on average and by up to 0.6."}, "notes": ["Whether the gap is direct is left open, since the calculated cell is nearly 4 copies of a smaller one, whose bands it folds together.", "Real 4f levels can lie within the gap, and absorb light below it.", "The remaining notes are on the crystal's structure and ground state.", "Tb and Dy are calculated as trivalent, with their 4f electrons held in the core, so those moments and levels are left out. Their PAW files are pslibrary's, regenerated with an added f projector that was set by agreement with VASP.", "The ground state's values with spin–orbit coupling are our DFT code's without it, plus the changes that VASP finds in r²SCAN, since our DFT code can't add it with our PAW files that hold 4f electrons in the core."], "caution": "The crystal's structure or ground state is in some doubt; see the notes after the results.", "structure": {"cell": {"a": 8.637, "c": 21.048}, "sites": [["Li", "3a", 0, 0, 0], ["Li", "9e", 0.5, 0, 0], ["Tb", "3b", 0, 0, 0.5], ["Dy", "9d", 0.5, 0, 0.5], ["Te", "6c", 0, 0, 0.2515], ["Te", "18h", 0.1662, 0.8338, 0.0817]], "relaxed_in": "r²SCAN+rVV10", "starting_structure": "a calculated one from the Alexandria database"}, "values": {"band_gap_eV": 1.52, "gap_type": null, "least_direct_gap_eV": null, "band_gap_with_spin_orbit_eV": 1.23}, "ground_state": {"method": "r²SCAN+rVV10", "program": "our DFT code", "energy_above_hull_meV_per_atom": 0, "band_gap_eV": 1.2, "band_gap_with_spin_orbit_eV": 0.91, "magnetic_order_without_4f_moments": "none"}, "notes_on_the_results": {"notes": ["The gap with spin–orbit coupling is HSE06's, less the 0.29 eV that the coupling takes from the gap in VASP's r²SCAN on this structure. That is only an estimate, and may be too wide, since VASP's band edges weren't searched for. The coupling can't be added in our DFT code, since our PAW files with 4f electrons in the core are only scalar-relativistic.", "The remaining notes are on the crystal's structure and ground state.", "The ground state's band edges weren't searched for again with spin–orbit coupling, so its gap with that may be too wide."]}, "run_times": {"this_property": ["Our DFT code, HSE06 single point (16 atoms, 50 k-points): 2.5 min on 16 vCPUs (Intel Xeon)."]}}